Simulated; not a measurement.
{"molecule": "Ir(SiH3)(CO)", "what": "The cross section and rate for the ionisation of carbonyl(silyl)iridium by electrons, with its polarisability, in the gas", "formula": "CH3IrOSi", "ligands": {"SiH3": "silyl", "CO": "carbonyl"}, "about": "Each species is calculated as one molecule in vacuum, in its lowest form found. Molecules are chosen to fill series, and some have never been made.", "series": ["The ions of M(SiH3)(CO), in the gas", "The ions of Ir(CO)X, in the gas", "The ions of Ir(SiH3)(CO)ₙ, in the gas"], "method": {"structure": "The lowest form found of the neutral, a singlet, from starts that the learned potential OrbMol-v2 proposed. It was relaxed in ωB97X-D3(BJ), in PySCF.", "cross_section": "The binary-encounter-Bethe (BEB) model of Kim and Rudd (Phys. Rev. A 50, 3954), a formula with no fitted constant, on the binding and kinetic energies of Hartree–Fock orbitals from PySCF 2.15.1. Those are in def2-TZVP. The level with the largest share (96%) of the orbital that ωB97X-D3(BJ)'s ion lacks is moved to ωB97M-V's vertical ionisation energy, as is any that lies above that, and the others keep Hartree–Fock's energies, which are often too deep. The rates depend strongly on those levels, so they're rougher than the peak. It's the total over all the ions that a collision gives, but leaves out excitation followed by autoionisation. Orbitals of like energies are listed together. Atoms beyond Ne have that basis uncontracted, and SBKJC core potentials, after Huo and Kim (Chem. Phys. Lett. 319, 576). Ionisation from those cores is left out.", "on_G₀W₀'s_levels": "The same sum, on ωB97X-D3(BJ)'s orbitals in that basis, with their binding energies from PySCF's G₀W₀ (density-fitted, by analytic continuation), and with no level moved. Each estimates a band of the photoelectron spectrum, without spin–orbit coupling, though beyond about 20 eV a real band often breaks up into satellites. Levels that DFT puts deeper than 40 eV only keep DFT's energies, and are marked so. A level's make-up is Löwdin's, in the free atoms' orbitals.", "dipole_and_polarisability": "ωB97M-V without its VV10 term, in PySCF, with all electrons in x2c-TZVPPall and diffuse functions. The polarisability is the electronic part alone, from the dipole in small static fields."}, "checks_against_measurements": ["On 1 measured peak cross section of a transition metal's compound, BEB on Hartree–Fock's levels is off by 0.30 Å² (2.0%), but that is too few to judge. BEB on G₀W₀'s levels is off by 9.7%.", "The rates, and the cross sections away from the peak, aren't checked.", "On 23 measured first photoelectron bands of transition metals' compounds (mostly closed shells), G₀W₀ is off by a mean of 0.25 eV (2.6%) and at most 0.7 eV, which passes the limit of 5% that was set beforehand. Their deeper levels aren't checked.", "On 16 measured polarisabilities (of hydrides, halides, three metallocenes and OsO4), ωB97M-V is off by a mean of 0.31 Å³ (3.6%), which passes the limit of 6% that was set beforehand, as do its trends. It had no case like this one, so this counts as unchecked."], "vertical_ionisation_energy_eV": {"ωB97M-V": 8.13, "PBE0-D3(BJ)": 8.23, "r²SCAN-D4": 8.29, "B2GP-PLYP-D3(BJ)": 8.46, "CCSD(T)": 8.43}, "Hartree–Fock_orbitals_[binding_eV,kinetic_eV,electrons]": [[9.0, 42.5, 2, "moved to the ionisation energy"], [10.1, 52.2, 2], [10.5, 54.9, 2], [11.0, 46.5, 2], [11.4, 38.4, 2], [13.0, 17.1, 2], [13.3, 20.8, 2], [17.2, 50.2, 4], [18.3, 54.3, 2], [19.3, 15.0, 2], [21.9, 63.7, 2], [40.3, 76.8, 2], [65.7, 59.5, 6], [113.0, 45.4, 2], [309.7, 436.1, 2], [561.3, 794.4, 2]], "BEB_cross_section_Å²": {"10 eV": 0.342, "12 eV": 1.14, "15 eV": 2.96, "20 eV": 5.86, "30 eV": 10.0, "50 eV": 13.0, "70 eV": 13.6, "100 eV": 13.1, "200 eV": 10.4, "500 eV": 6.15, "1000 eV": 3.74}, "its_peak": {"eV": 71, "Å²": 13.6}, "BEB_rate_coefficient_for_Maxwellian_electrons_m³_per_s": {"kT = 2 eV": {"value": 6.1e-16, "with_the_methods'_highest_and_lowest_ionisation_energies": [5.4e-16, 6.1e-16]}, "kT = 3 eV": {"value": 4.1e-15, "with_the_methods'_highest_and_lowest_ionisation_energies": [3.8e-15, 4.1e-15]}, "kT = 5 eV": {"value": 2.3e-14, "with_the_methods'_highest_and_lowest_ionisation_energies": [2.2e-14, 2.3e-14]}, "kT = 10 eV": {"value": 1e-13, "with_the_methods'_highest_and_lowest_ionisation_energies": [1e-13, 1e-13]}}, "on_G₀W₀'s_levels": {"G₀W₀_levels_[binding_eV,kinetic_eV,electrons,make-up]": [[8.1, 44.9, 2, "73% Ir 5d, 21% Ir 6s"], [8.6, 51.7, 2, "90% Ir 5d"], [9.5, 56.1, 2, "78% Ir 5d"], [10.0, 49.3, 2, "66% Ir 5d"], [10.9, 35.4, 2, "45% Ir 5d, 29% Si 3p"], [12.4, 16.5, 2, "51% H 1s, 38% Si 3p"], [12.6, 20.3, 2, "46% H 1s, 35% Si 3p"], [15.5, 50.0, 4, "56% O 2p, 33% C 2p"], [16.2, 61.1, 2, "43% O 2p"], [17.7, 15.5, 2, "46% Si 3s, 36% H 1s"], [19.1, 57.8, 2, "29% C 2s, 24% O 2p"], [34.2, 78.0, 2, "57% O 2s"], [58.5, 60.3, 4, "100% Ir 5p", "DFT's"], [59.7, 59.8, 2, "97% Ir 5p", "DFT's"], [101.9, 46.6, 2, "96% Ir 5s", "DFT's"], [283.0, 435.4, 2, "99% C 1s", "DFT's"], [524.7, 793.7, 2, "100% O 1s", "DFT's"]], "BEB_cross_section_Å²": {"10 eV": 0.599, "12 eV": 1.75, "15 eV": 3.93, "20 eV": 7.39, "30 eV": 11.9, "50 eV": 15.0, "70 eV": 15.5, "100 eV": 14.8, "200 eV": 11.7, "500 eV": 6.84, "1000 eV": 4.14}, "its_peak": {"eV": 68, "Å²": 15.5}, "BEB_rate_coefficient_for_Maxwellian_electrons_m³_per_s": {"kT = 2 eV": 8.9e-16, "kT = 3 eV": 5.6e-15, "kT = 5 eV": 2.9e-14, "kT = 10 eV": 1.3e-13}, "agreement": "Its first level, at 8.05 eV, is 3% below ωB97M-V's vertical ionisation energy without its spin–orbit shift. Its peak is 14% above that on Hartree–Fock's levels, and its rate at kT = 3 eV is 37% above theirs."}, "in_ωB97M-V": {"dipole_moment_D": 3.12, "mean_polarisability_Å³": 12.6}, "atoms_in_ωB97X-D3(BJ)_Å": "Ir 0.000 0.000 0.000; Si 0.717 -0.575 2.067; H 0.957 0.565 2.990; H -0.443 -1.368 2.594; H 1.924 -1.441 2.098; C 1.536 0.836 -0.232; O 2.544 1.376 -0.364", "run_times": ["ωB97X-D3(BJ) relaxations of a neutral species, with its vibrations, and its single points in four functionals and with spin–orbit coupling, and its ions at that structure, its Hartree–Fock orbitals and its dipole in small fields, in PySCF (7 atoms): 1,279 s on 4 vCPUs (AMD EPYC).", "a repeat of a neutral's Hartree–Fock orbitals, in PySCF (7 atoms): 17 s on 16 vCPUs (AMD EPYC).", "ωB97X-D3(BJ) single points of a neutral and its cation, with the neutral's Hartree–Fock orbitals and G0W0 levels, in PySCF (7 atoms): 59 s on 4 vCPUs (AMD EPYC)."]}